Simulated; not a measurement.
{"step": "NH3* + F* → NH2* + HF*", "face": "NiSi(010)", "about": "Part of a network of reactions for the thermal atomic layer deposition of NiSi on itself. The slab was cut from the crystal at rev-vdW-DF2's lattice (a = 5.156, b = 3.364, c = 5.600 Å), and is 6.7 Å thick, with its lowest 40% of atoms held and Ni and Si outermost. In rev-vdW-DF2 its surface energy is 16% above that of the lowest face that was tried, (111), at chemical potentials midway between those of the film's equilibria with its two neighbouring solids. In rev-vdW-DF2's tests of this slab with Cl, CO and an adatom, a finer k-mesh than the energies' moved an energy of adsorption by up to 0.01 eV (0.9%), a wider cell (where the site was the same) by 0.05 eV (3.9%), and more held layers by 0.03 eV (2.3%), where the percentages are of those energies' mean size. Large adsorbates in the wide cell also shift the top atoms sideways, by up to 0.5 Å, which those tests don't cover. ", "method": "Plane-wave PAW DFT in our DFT code. rev-vdW-DF2 made the structures and vibrations, from starts that learned potentials proposed, and r²SCAN+rVV10, optB88-vdW and RPBE are single points on those structures. optB88-vdW is close kin to rev-vdW-DF2, so their agreement shows little, and RPBE has no dispersion, so it binds large fragments too weakly. A star marks what is adsorbed. Each fragment is alone in its cell on a clean face, where a film that grows is crowded and rough. Energies are electronic, with no zero-point energy unless they say so. The slab is Ni40Si40, with its lowest 32 atoms held, in a cell of 1.16 nm² by 22.5 Å, with a dipole correction. Its k-mesh is 2×2 shifted for structures and 3×3 shifted for energies, which are extrapolated from a Gaussian smearing of 0.2 eV. Each energy had a search for lower electronic states. rev-vdW-DF2's also tested for a magnet, and the other methods have spin only where it found one. Wavenumbers are with the slab held still, so by the reduced mass the stretch of a bond to one of its atoms is too low, by up to about half where that atom is much the lighter. Reactants and products are each at their lowest found, and apart, from runs that aren't among those timed here. Atoms count as bonded within 1.22 times the sum of their covalent radii plus 0.1 Å, and hollows of different stacking aren't told apart.", "search": "The learned potential PET-MAD began 18 scans and 40 guesses with the bonds half made, and refined the lowest, which it also tried at 24 other places. Another learned potential climbed from 32 copies of the lowest tops. DFT tried 3 of the lowest paths, and a lower one may exist. Moves between sites and conformers are taken to be faster than the step. One calculator jumped between all these structures, which is the likely cause of any warning on its trajectory's energy.", "known_errors": ["Against 15 barriers of small molecules on Ru, Rh, Ir and NiAl, derived from measurements (three are those of functionals that match molecular beams, one of them RPBE), the mean absolute error was 0.41 eV (46% of the mean size) in rev-vdW-DF2, 0.50 (55%) in r²SCAN+rVV10, 0.35 (39%) in optB88-vdW and 0.16 (18%) in RPBE. On average rev-vdW-DF2 put the 7 from the gas 0.56 eV (77%) too low, the 5 splittings on the surface 0.29 eV (31%) too low and the 3 recombinations 0.28 eV (22%) too high. In rev-vdW-DF2, 29 differences between them of over 0.2 eV (0.87 on average) were 58% off, and 86% had the right sign. So rev-vdW-DF2 missed our pass mark (0.2 eV and 25%, with differences under 50% off and 85% right in sign). RPBE met it. Trends between faces are barely tested. No measured case had a halogen, a precursor or a large ligand, or was on Mo or a silicide.", "A random 162 steps were searched again on PET-MAD alone, about three times as hard and from another seed. In rev-vdW-DF2 its top was over 0.1 eV lower (about 14% of a typical barrier) in 24, and that much higher in 11. Only 10 of the lower ones were converged saddles that lead to the products, and those were at most 0.5 eV lower.", "As a test of the program alone, VASP made r²SCAN+rVV10 single points on the same structures for 1099 steps of smaller fragments without spin. Its barriers differed from our DFT code's by a mean 0.004 eV (0.6% of their mean size), and by at most 0.03."], "outcome": "The top is a saddle that was converged on DFT's forces, with a negative curvature along its mode. DFT relaxations from its two sides gave the structures before and after it. Those could stop at 0.05 eV/Å, so either may be a shelf and no true minimum.", "top_above_the_reactants_eV": {"rev-vdW-DF2": 1.66, "r²SCAN+rVV10": 1.86, "optB88-vdW": 1.63, "RPBE": 1.45, "range": "0.41 eV, 25% of their mean size (0.23 eV without RPBE)"}, "reaction_energy_eV": {"rev-vdW-DF2": 1.51, "r²SCAN+rVV10": 1.72, "optB88-vdW": 1.51, "RPBE": 1.42, "range": "0.30 eV, 19% of their mean size (0.21 eV without RPBE)", "signs": "agree"}, "rates": {"about": "By transition-state theory, at kT/h over the highest in free energy of the top and the two sides, with no tunnelling, diffusion or count of equivalent paths. Where two fragments meet, a constant is per site, and is to be multiplied by both coverages. The adsorbate's atoms vibrate harmonically on a rigid slab, with imaginary modes and those under 50 cm⁻¹ raised to that, which understates the entropy of what is loosely bound.", "°C": [200, 300, 400], "forward": {"rev-vdW-DF2_zero_point_change_to_the_top_eV": -0.14, "rev-vdW-DF2_prefactor_over_the_top_at_300_°C_per_s": "3.0e+14", "log10_rate_constant_per_s": {"rev-vdW-DF2": [-1.8, 1.1, 3.3], "r²SCAN+rVV10": [-4.0, -0.6, 1.8], "optB88-vdW": [-1.6, 1.4, 3.4], "RPBE": [-0.2, 2.4, 4.3], "range": [3.8, 3.0, 2.5], "range_without_RPBE": [2.4, 2.0, 1.6]}}, "backward": {"rev-vdW-DF2_zero_point_change_to_the_top_eV": -0.04, "rev-vdW-DF2_prefactor_over_the_top_at_300_°C_per_s": "2.9e+13", "log10_rate_constant_per_s": {"rev-vdW-DF2": [12.2, 12.5, 12.7], "r²SCAN+rVV10": [12.3, 12.6, 12.8], "optB88-vdW": [12.5, 12.7, 12.9], "RPBE": [13.0, 13.1, 13.1], "range": [0.8, 0.6, 0.4], "range_without_RPBE": [0.3, 0.2, 0.2]}}}, "in_rev-vdW-DF2": {"apart": {"NH3*": "N to 1 Si", "F*": "F to 1 Si", "HF*": "no bond to the slab", "NH2*": "N to 2 Si"}, "along_the_path": {"before": {"eV_against_the_top_on_the_structures_mesh": -0.57, "parting_N1–H3_Å": 1.13, "forming_H3–F5_Å": 1.36, "bonded": "N to 1 Si; F to 1 Ni"}, "top": {"eV_against_the_top_on_the_structures_mesh": 0.0, "parting_N1–H3_Å": 2.56, "forming_H3–F5_Å": 0.94, "bonded": "N to 1 Si"}, "after": {"eV_against_the_top_on_the_structures_mesh": -0.13, "parting_N1–H3_Å": 3.36, "forming_H3–F5_Å": 0.96, "bonded": "N to 1 Si"}}, "at_the_top": {"bonds_to_the_slab_Å": {"N1–Si(s)": [1.74]}, "own_bonds_Å": {"N1–H2": 1.02, "N1–H4": 1.02, "H3–F5": 0.94}, "bader_charge_e": -0.8, "bader_charges_e": {"N1": -1.5, "H2": 0.38, "H3": 0.67, "H4": 0.39, "F5": -0.73}, "work_function_eV": {"clean": 5.01, "with_it": 5.13}, "largest_move_of_a_slab_atom_Å": 0.12, "wavenumbers_cm-1": "329i 28 53 72 129 168 210 384 477 637 747 1500 3408 3507 3680", "structure_Å": "N1 0.00 0.00 1.71; H2 0.60 0.25 2.50; H3 -2.22 1.13 2.30; H4 -0.72 -0.67 1.98; F5 -2.66 0.76 3.05; Si(s) 0.65 0.13 0.11"}}, "run_times": ["a search for a fragment's poses with the learned potential PET-MAD (84 atoms): 133 s on 16 vCPUs (AMD EPYC).", "a search for a step's saddles with the learned potential PET-MAD (85 atoms): 2,612 s on 16 vCPUs (AMD EPYC).", "rev-vdW-DF2 search for a saddle and its ends in our DFT code, with the learned potential PET-MAD choosing the steps, 2 runs (85 atoms): 759 to 948 s each on 16 vCPUs (AMD EPYC, Intel Xeon).", "rev-vdW-DF2 relaxation of a slab in our DFT code (80 atoms): 40 s on 16 vCPUs (Intel Xeon).", "rev-vdW-DF2 single point on a slab in our DFT code, with a search for lower electronic states, 3 runs (80 to 85 atoms): 25 to 302 s each on 16 vCPUs (AMD EPYC, Intel Xeon).", "r²SCAN+rVV10 single point on a slab in our DFT code, with a search for lower electronic states, 2 runs (80 to 85 atoms): 224 to 243 s each on 16 vCPUs (Intel Xeon).", "optB88-vdW single point on a slab in our DFT code, with a search for lower electronic states, 2 runs (80 to 85 atoms): 48 to 62 s each on 16 vCPUs (Intel Xeon).", "RPBE single point on a slab in our DFT code, with a search for lower electronic states, 2 runs (80 to 85 atoms): 28 to 51 s each on 16 vCPUs (AMD EPYC).", "searches for saddles and their ends with a learned potential, and not DFT (85 atoms): 39 s on one shared H100.", "rev-vdW-DF2 force constants of an adsorbate by finite differences in our DFT code (85 atoms): 712 s on 16 vCPUs (Intel Xeon)."]}